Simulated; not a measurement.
{"formula": "TlZn4Sb3O12", "space_group": "R3", "property": "relaxed structure and formation energy", "method": {"name": "r²SCAN", "program": "our DFT code", "known_error": "On oxides and halides in our tests, it missed measured formation enthalpies by 0.07 eV per atom and volumes by 1% on average. Its competing phases and elements may have used any of our builds. Put on one zero, their energies agreed within 0.13 meV per atom in nine of ten, but about one magnetic run in fifty ended in another state."}, "notes": ["A learned potential took the relaxation's first steps, and DFT finished it. No distortion of lower symmetry was looked for, except any that an order of spins or orbitals brings, so the crystal may be unstable against one.", "The values with spin–orbit coupling rest on a further run, with no atom moved. All the others leave it out. In our tests on six compounds, our DFT code and VASP differed by 0.01 eV per atom on average in the coupling's effect on the formation energy.", "The hull is built from a list of measured and predicted phases of these elements, in the same method. Most of those were relaxed by a learned potential and then loosely by DFT, which in a few left the potential's cell as it was.", "Without spin–orbit coupling, which lowers free atoms of Tl, Pb, Bi and Po, the cohesive energy is too high.", "A label such as Zn1 counts that element's sites, in the structure's order.", "Our list of phases has no other structure of this formula, so none was compared.", "The gap of an oxide of Zn, Cd, In or tetravalent Sn in r²SCAN is often half the real one."], "structure": {"cell": {"a": 10.926, "c": 7.347}, "sites": [["Tl", "3a", 0, 0, -0.0004], ["Zn", "3a", 0, 0, 0.4755], ["Zn", "9b", 0.117, 0.3651, 0.8755], ["Sb", "9b", 0.016, 0.5719, 0.122], ["O", "9b", 0.0155, 0.608, 0.6243], ["O", "9b", 0.0547, 0.1819, 0.3249], ["O", "9b", 0.1246, 0.3882, 0.6092], ["O", "9b", 0.1784, 0.6937, 0.2904]], "relaxed_in": "r²SCAN", "before_relaxation": {"source": "a guess, made by putting other elements into another crystal's structure, and relaxing or resizing it with learned potentials", "space_group": "R3", "cell": {"a": 10.936, "c": 7.345}, "sites": [["Tl", "3a", 0, 0, 0], ["Zn", "3a", 0, 0, 0.4748], ["Zn", "9b", 0.1174, 0.3652, 0.8757], ["Sb", "9b", 0.0155, 0.5712, 0.1217], ["O", "9b", 0.0161, 0.6083, 0.6249], ["O", "9b", 0.0547, 0.1816, 0.3238], ["O", "9b", 0.1243, 0.3886, 0.6096], ["O", "9b", 0.1787, 0.693, 0.2904]]}}, "values": {"formation_energy_eV_per_atom": -1.567, "energy_above_hull_meV_per_atom": 0, "cohesive_energy_eV_per_atom": 4.05, "band_gap_eV": 2.49, "gap_is_direct": false, "least_direct_gap_eV": 3.09, "density_g_per_cm3": 6.71, "volume_Å3_per_atom": 12.66, "magnetic_order": "none", "formation_energy_with_spin_orbit_eV_per_atom": -1.552, "band_gap_with_spin_orbit_eV": 2.49, "least_direct_gap_with_spin_orbit_eV": 3.08, "dimensions_of_bonding": 3, "is_polar": true, "nearest_neighbours_Å": {"Sb–O": 1.94, "Zn–O": 1.94, "Tl–O": 2.77}, "neighbours": {"Tl": "12 O at 2.77 to 3.33 Å and 3 Zn at 3.32 Å [TlO₁₂ cuboctahedron]", "Zn1": "6 O (3 at 2.08 and 3 at 2.15 Å) [ZnO₆ octahedron, angles 79 to 97°]", "Zn2": "4 O (1 at 1.94, 2 at 1.96 and 1 at 1.97 Å) [ZnO₄ tetrahedron]", "Sb": "6 O at 1.94 to 2.06 Å [SbO₆ octahedron, angles 78 to 103°]", "O1 and O4": "1 Zn at 1.96 to 2.15 Å, 2 Sb at 1.99 to 2.06 Å and 1 Tl at 3.22 to 3.33 Å", "O2 and O3": "1 Sb at 1.94 to 1.96 Å, 2 Zn at 1.94 to 2.08 Å and 1 Tl at 2.77 to 2.97 Å"}, "shortest_distances_of_other_pairs_Å": {"Zn–Sb": 3.09, "Sb–Sb": 3.14, "Zn–Zn": 3.15, "Tl–Sb": 3.72}, "lowest_mixture_of_other_formulas": [{"formula": "Zn7Sb2O12", "space_group": "Cmme", "share_of_atoms": 0.525, "formation_energy_eV_per_atom": -1.631}, {"formula": "TlSbO3", "space_group": "R-3", "share_of_atoms": 0.25, "formation_energy_eV_per_atom": -1.397, "structure_is_from": "the Materials Project"}, {"formula": "ZnSb2O6", "space_group": "P4_2/mnm", "share_of_atoms": 0.225, "formation_energy_eV_per_atom": -1.604, "structure_is_from": "the Materials Project"}], "energy_above_that_mixture_meV_per_atom": -1}, "notes_on_the_results": {"notes": ["Through its 12 O, Tl shares faces with 2 Zn and 3 Sb, edges with 6 Zn, and corners with 9 Sb. Through its 6 O, Zn1 shares faces with 2 Tl, edges with 3 Sb, and corners with 3 Zn (Zn–O–Zn 123°) and 3 Sb. Through its 4 O, Zn2 shares edges with 2 Tl, and corners with 3 Zn (Zn–O–Zn 107 to 123°) and 5 Sb. Through its 6 O, Sb shares a face with 1 Tl, edges with 1 Zn and 2 Sb, and corners with 3 Tl and 6 Zn.", "The formation energy is relative to hcp Tl, hcp Zn, rhombohedral Sb and O₂ molecules.", "The relaxed crystal is itself among the listed phases, one built by analogy with a form of KZn₄Sb₃O₁₂.", "No moments survive from a start with parallel spins.", "The band gap is indirect, from a point near k = (0.04, 0.02, 0.74) to Γ. The least direct gap lies at a point near k = (0.22, 0.02, 0.16). Here k is in the reciprocal axes of the conventional cell."]}, "run_times": {"relaxation_and_ground_state": ["The learned potential PET-MAD, first guess at the structure, which DFT may not use (20 atoms): 14 s on 4 vCPUs (AMD EPYC).", "Our DFT code, r²SCAN single point, 2 runs (20 atoms): 9 s (3×3×3 k-mesh) and 34 s (54 k-points, spin-polarised) on 4 vCPUs (Intel Xeon).", "Our DFT code, r²SCAN relaxation, 2 runs (20 atoms): 10 s (54 k-points, 6 steps) and 23 s (176 k-points, 2 steps) on 16 vCPUs.", "Our DFT code, r²SCAN single point with band energies, 3 runs (20 atoms, 54 k-points): from 8 s (bands at 38 k-points) to 15 s (bands at 47 k-points) on 16 vCPUs, summing to 34 s.", "Our DFT code, r²SCAN+SOC single point with band energies (20 atoms, 3×3×3 k-mesh, bands at 10 k-points): 10 s on 16 vCPUs (AMD EPYC).", "Together these used 24 vCPU-minutes."]}}